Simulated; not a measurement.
{"formula": "Ba2Ga6O11", "space_group": "Pnnm", "property": "point defect", "of": {"defect": "interstitial Ba"}, "method": {"name": "HSE06 supercell at one k-point, with the atoms held where r²SCAN left them after a search in PBEsol, and corrected for its size", "program": "VASP 6.6.1, with our DFT code for the band gap and the permittivities, and pydefect 0.10.1 for the correction"}, "notes": ["Charges from +2 to 0 were calculated, in a supercell of 152 atoms whose images lie 10.2 Å apart. There, at one mean-value k-point, away from Γ, VASP relaxed six defect structures with PBEsol, and then, with r²SCAN, the best at each charge that the defect held. A relaxation stops, often at its first step in the second functional, once it is predicted to gain under 4 meV more in the first or 8 meV in the second, and that gain is counted. One that runs out of steps may have up to 50 meV left. The size correction (after Kumagai and Oba) uses a static permittivity of 11.5 to 13.1 by axis.", "Only its likeliest places were calculated, so a lower one may have been missed. Only the nearest neighbours are listed, so longer bonds may be left out.", "The remaining notes are on the crystal's structure and ground state.", "The gap in r²SCAN is typically 20 to 30% too narrow, by our tests."], "caution": "Some of these results are doubtful; see the notes after them.", "structure": {"cell": {"a": 5.096, "b": 22.998, "c": 8.805}, "sites": [["Ba", "4g", 0.0335, 0.155, 0], ["Ba", "4g", 0.3936, 0.6402, 0], ["Ga", "2a", 0, 0, 0], ["Ga", "2c", 0, 0.5, 0], ["Ga", "4e", 0, 0, 0.3328], ["Ga", "8h", 0.0103, 0.4272, 0.3207], ["Ga", "8h", 0.1137, 0.2868, 0.2058], ["O", "4g", 0.0605, 0.2989, 0], ["O", "4g", 0.3275, 0.0546, 0], ["O", "4g", 0.3279, 0.456, 0], ["O", "8h", 0.0063, 0.6529, 0.3208], ["O", "8h", 0.0278, 0.7835, 0.2632], ["O", "8h", 0.1442, 0.951, 0.1633], ["O", "8h", 0.1777, 0.548, 0.1576]], "relaxed_in": "r²SCAN", "starting_structure": "a calculated one from the Materials Project"}, "values": {"host_band_gap_eV": 4.54, "stable_charges": [2, 1, 0], "further_charges_may_be_stable": true, "transition_levels": [{"charges": "+2/+1", "above_valence_band_eV": 4.42, "below_conduction_band_eV": 0.12, "kind": "shallow donor"}, {"charges": "+1/0", "above_valence_band_eV": 4.51, "below_conduction_band_eV": 0.03, "kind": "shallow donor"}]}, "ground_state": {"method": "r²SCAN", "program": "our DFT code", "energy_above_hull_meV_per_atom": 0, "magnetic_order": "none"}, "notes_on_the_results": {"notes": ["VASP then ran HSE06 on three of the defect's structures and on the perfect cell, with the atoms held. Those are the states that were stable in r²SCAN or might become so, and the hybrid hasn't tested any other charge. The valence-band top is the perfect cell's highest level, moved by r²SCAN's step from its k-point to the true top, and the gap of 4.5 eV is HSE06's by our DFT code.", "As the Fermi level rises through the gap, the defect's charge goes from +2 to +1, then 0. (+2/+1) is shallow: no deeper state of its electron was found, and a hydrogen-like model with a calculated band mass of 0.34 free-electron masses binds it by roughly 0.12 eV. (+1/0) is shallow: no deeper state of its electron was found, and a hydrogen-like model with a calculated band mass of 0.34 free-electron masses binds it by roughly 0.03 eV. No negative state was found to be stable in the gap.", "Counting from the valence-band top, the study from r²SCAN's energies, in the same gap, has (+2/+1) at 4.31 eV; (+1/0) not settled. That study's energy at a charge of +1 isn't plain r²SCAN's, whose self-interaction tends to spread a carrier. The trapped electron's energy is taken from its orbital, as calculated in the same structure without that carrier. Not all of that study's levels are settled.", "At a charge of +2, it has 8 O at 2.58 to 3.07 Å and 2 Ga at 2.95 Å.", "No run was made at a negative charge, since the search stops where PBEsol shows no level of the defect's own for more electrons, so such a state isn't ruled out.", "A shallow level's depth isn't the hybrid's own, since the model takes its mass and permittivity from the study in r²SCAN. HSE06 often makes so wide a gap too narrow, by a few tenths of an eV or, in the widest, by over 2 eV, so levels may lie further from one edge or both than is given, and one just inside the true gap may be missed."], "on_the_method": {"known_error": "This sort of defect wasn't checked systematically, but donors' levels deeper than 0.1 eV were 0.3 eV from measured ones on average, and anion vacancies' 0.5 eV."}}, "run_times": {"this_property": ["Our DFT code, r²SCAN single point (76 atoms, 15 k-points): 15 s on 16 vCPUs (AMD EPYC).", "Our DFT code, HSE06 single point with band energies (76 atoms, 6 k-points, bands at 1 k-point): 6.0 min on 32 vCPUs (Intel Xeon).", "Our DFT code, r²SCAN single point with band energies (76 atoms, 24 k-points, bands at 4 k-points): 31 s on 16 vCPUs (AMD EPYC).", "Our DFT code, r²SCAN DFPT Γ-point phonons, permittivity and Born charges with their ground state (76 atoms, 15 k-points, further k-points of its own for the field's response): 10 min on 16 vCPUs (AMD EPYC).", "pydefect, finite-size charge corrections, 13 runs: 2 to 5 s each on 4 vCPUs, summing to 46 s.", "Its runs, timed or not, include those on the perfect crystal, and the semilocal search for the defect's structures."]}}